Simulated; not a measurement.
{"formula": "Ca3MgZn4", "space_group": "P4/mmm", "property": "relaxed structure and formation energy", "method": {"name": "r²SCAN", "program": "dft", "known_error": "On alloys and other crystals with few anions or none in our tests, it missed measured formation enthalpies by 0.05 eV per atom and volumes by 1.5% on average. Its competing phases and elements may have used any of our builds. Put on one zero, their energies agreed within 0.13 meV per atom in nine of ten, but about one magnetic run in fifty ended in another state."}, "notes": ["A learned potential took the relaxation's first steps, and DFT finished it. No distortion of lower symmetry was looked for, except any that an order of spins or orbitals brings, so the crystal may be unstable against one.", "The hull is built from a list of measured and predicted phases of these elements, in the same method. Most of those were relaxed by a learned potential and then loosely by DFT, which in a few left the potential's cell as it was.", "The states at the Fermi level are averaged over about 0.1 eV.", "A label such as Ca1 counts that element's sites, in the structure's order.", "The formation energy is relative to fcc Ca, hcp Mg and hcp Zn.", "Our list of phases has no other structure of this formula, so none was compared."], "values": {"formation_energy_eV_per_atom": -0.185, "energy_above_hull_meV_per_atom": 81, "cohesive_energy_eV_per_atom": 1.92, "band_gap_eV": 0.0, "states_at_fermi_level_per_eV_per_atom": 0.52, "unenhanced_sommerfeld_coefficient_mJ_per_K2_per_mol_of_atoms": 1.22, "density_g_per_cm3": 3.73, "volume_Å3_per_atom": 22.57, "magnetic_order": "none", "dimensions_of_bonding": 3, "is_polar": false, "nearest_neighbours_Å": {"Zn–Zn": 2.84, "Mg–Zn": 2.89, "Ca–Zn": 3.13}, "neighbours": {"Ca1": "8 Zn at 3.13 Å and 4 Ca at 3.55 Å", "Ca2": "8 Zn (4 at 3.13 and 4 at 3.20 Å), 1 Mg at 3.41 Å and 4 Ca at 3.55 Å", "Mg": "8 Zn at 2.89 Å and 2 Ca at 3.41 Å", "Zn1": "8 Ca at 3.13 Å", "Zn2": "1 Zn at 2.84 Å, 4 Mg at 2.89 Å and 4 Ca at 3.20 Å"}, "shortest_distances_of_other_pairs_Å": {"Mg–Mg": 3.55}, "lowest_mixture_of_other_formulas": [{"formula": "CaZn2", "space_group": "Imma", "share_of_atoms": 0.562, "formation_energy_eV_per_atom": -0.318, "structure_is_from": "the Materials Project"}, {"formula": "CaZn", "space_group": "Pnma", "share_of_atoms": 0.25, "formation_energy_eV_per_atom": -0.252, "structure_is_by_analogy": true}, {"formula": "CaMg2", "space_group": "P6_3/mmc", "share_of_atoms": 0.188, "formation_energy_eV_per_atom": -0.131, "structure_is_from": "the Materials Project"}], "energy_above_that_mixture_meV_per_atom": 81}, "structure": {"cell": {"a": 3.555, "c": 14.289}, "sites": [["Ca", "1a", 0, 0, 0], ["Ca", "2g", 0, 0, 0.2617], ["Mg", "1b", 0, 0, 0.5], ["Zn", "2h", 0.5, 0.5, 0.1306], ["Zn", "2h", 0.5, 0.5, 0.4007]], "relaxed_in": "r²SCAN", "before_relaxation": {"source": "a calculated one from the Alexandria database", "space_group": "P4/mmm", "cell": {"a": 3.617, "c": 14.175}, "sites": [["Ca", "1a", 0, 0, 0], ["Ca", "2g", 0, 0, 0.2626], ["Mg", "1b", 0, 0, 0.5], ["Zn", "2h", 0.5, 0.5, 0.132], ["Zn", "2h", 0.5, 0.5, 0.4009]]}}, "notes_on_the_results": {"notes": ["No lower state came from starting with parallel or opposed spins."]}, "run_times": {"relaxation_and_ground_state": ["The learned potential PET-MAD, first guess at the structure, which DFT may not use (8 atoms): 9 s on 4 vCPUs (Intel Xeon).", "r²SCAN single point, 12 runs: from 11 s (8 atoms, 196 k-points, light settings) to 34 s (16 atoms, 98 k-points, spin-polarised, light settings) on 4 vCPUs (Intel Xeon), summing to 4.5 min.", "r²SCAN single point (16 atoms, 128 k-points, spin-polarised, light settings): 19 s on 16 vCPUs (Intel Xeon).", "r²SCAN relaxation (8 atoms, 256 k-points, 4 steps): 30 s on 4 vCPUs (Intel Xeon).", "r²SCAN single point with band energies (8 atoms, 256 k-points, bands at 141 k-points): 11 s on 16 vCPUs (Intel Xeon).", "Together these used 29 vCPU-minutes."]}}